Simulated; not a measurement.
{"formula": "ZnO", "space_group": "P6_3mc", "property": "a dopant's or impurity's charge states, levels and formation energy", "of": {"defect": "V on Zn's site"}, "series": ["Guests on Zn's site in ZnO (P6_3mc)", "V on Zn's site in different crystals"], "results": {"r²SCAN": {"method": {"name": "r²SCAN supercell at one k-point, searched from several starting structures in PBEsol, corrected for its size, and set against HSE06's band edges, with the energies of the states that are stable or nearly so from a larger supercell of 140 atoms", "program": "VASP 6.6.1 for the supercells and the alignment of the band edges, and our DFT code for the host's permittivities, gap in HSE06 and competing phases, with our own scripts for the search, the relaxations and the size correction", "known_error": "As it's run here, against 45 measured levels of 3d metals on a site (19 in Si or Ge), this method was 0.21 eV off on average, or 17% of the gap (101% at worst), and mostly too high, where guessing mid-gap is 24% off. Any that it didn't find in the gap (8) count as at its edge. That missed our pass mark, since it often mistook the change from one guest to another. As it's run here, 30 levels of 3d metals were 0.19 eV from measured ones on average, or 22% of their mean depth, and mostly too high. Any that it didn't find in the gap (1) count as at its edge. The tests of the method as it's run here weren't blind: the calculation, and our rules for which values count, were refined after results on those cases had been seen, though nothing was fitted to them. With earlier builds and no larger supercell, a blind test passed our mark on 28 levels of Ti to Cu, nearly all in tetrahedral semiconductors, whose depths were 0.18 eV from measured ones on average (21% of the mean depth), though both in gaps of over 3.5 eV were 0.8 eV too high. Formation energies were checked only for 8 interstitial 3d metals in Si, and were 0.43 eV (16%) from measured ones on average, and mostly too low.", "formation_energies": "They are VASP's, all lowered by 0.22 eV, which is our DFT code's difference from it on single points at a charge of +2, each with its own elements. That is because VASP's PAW files here are lighter. At a charge of +3 the shifted energy still lies about 0.12 eV above our DFT code's."}, "values": {"host_band_gap_in_HSE06_eV": 2.54, "stable_charges": [3, 2, 1, 0], "further_charges_may_be_stable": true, "transition_levels": [{"charges": "+3/+2", "above_valence_band_eV": 1.01, "below_conduction_band_eV": 1.54}, {"charges": "+2/+1", "above_valence_band_eV": 1.61, "below_conduction_band_eV": 0.93}, {"charges": "+1/0", "above_valence_band_eV": null, "below_conduction_band_eV": null}], "formation_energy_with_fermi_level_at_valence_band_top_eV": {"+3": -4.54, "+2": -3.53, "+1": -1.92, "0": null}, "formation_energy_with_fermi_level_in_mid_gap_eV": -0.98, "growth_for_these_energies": {"favours_the_defect": "most", "chemical_potentials_from_elements_at_0_K_eV": {"V": -1.91, "Zn": 0.0}, "in_equilibrium_with": ["elemental Zn", "solid ZnV₂O₄ from the Materials Project"]}, "unpaired_electrons": {"+3": 0, "+2": 1, "+1": 2}, "capture_of_a_carrier": {"charge_before": 3, "captures": "electron", "zero_phonon_line_eV": 1.54, "relaxation_energy_eV": 0.86, "mean_phonon_energy_meV": null, "huang_rhys_factor": null, "classical_barrier_to_nonradiative_capture_eV": 0.13, "emission_peak_if_radiative_eV": 0.68, "emission_width_at_300_K_eV": null}}, "bader_charges": {"method": "Bader's partition of r²SCAN's density in our DFT code, on VASP's structures and spins, in units of e. They are usually much smaller than formal charges.", "by_the_cell's_charge": {"+3": {"guest": 2.26, "atom_that_it_replaces": 1.29, "nearest_neighbours": [{"element": "O", "count": 4, "mean_charge": -1.12, "in_the_perfect_crystal": -1.29}]}, "+2": {"guest": 2.1, "atom_that_it_replaces": 1.29, "nearest_neighbours": [{"element": "O", "count": 4, "mean_charge": -1.21, "in_the_perfect_crystal": -1.29}]}, "+1": {"guest": 1.86, "atom_that_it_replaces": 1.29, "nearest_neighbours": [{"element": "O", "count": 4, "mean_charge": -1.28, "in_the_perfect_crystal": -1.29}]}}}, "second_code": {"method": "Our DFT code repeated the stable states in r²SCAN as single points on VASP's structures and spins, with its own PAW files and its own energies of the elements. It then searched each for a lower electronic state, with the spin free and the atoms held. The structures, the band edges, any change in a larger supercell and any hydrogen-like estimate are taken from the first calculation, so those aren't checked.", "levels_above_valence_band": {"(+3/+2)": {"VASP_eV": 1.01, "dft_eV": 1.13, "difference_as_percent_of_the_gap": 4.9}, "(+2/+1)": {"VASP_eV": 1.61, "dft_eV": 1.72, "difference_as_percent_of_the_gap": 4.2}}, "formation_energy_from_the_elements_in_mid_gap": {"VASP_eV": -2.67, "dft_eV": -2.89, "difference_as_percent": -8.3}, "search_by_charge": {"+3": "It found no state more than 0.05 eV lower.", "+2": "It found no state more than 0.05 eV lower.", "+1": "It found no state more than 0.05 eV lower."}}, "g0w0": {"method": "Our DFT code ran G₀W₀ from r²SCAN, without spin–orbit coupling, on the host's own cell, with a k-mesh of 5×5×3, and on the defect's closed shells, with the supercell's 72 sites and one k-point. A closed shell's quasiparticle gives the level with the atoms held, and our own code corrects that for the cell's size, taking its charge as a point. VASP's energy of the relaxation that follows is added where an electron leaves, and subtracted where one arrives. A level that takes several electrons at once is the mean of its steps. These levels weren't converged in the cell's size or checked against measurements, and a d or f level can depend strongly on the functional from which G₀W₀ starts.", "host's_gap_eV": 3.06, "levels": {"(+3/+2)": {"r²SCAN's_level_as_percent_of_HSE06's_gap": 40, "G₀W₀'s_level_above_its_valence_band_eV": 1.14, "as_percent_of_its_gap": 37, "steps": [{"from_charge": 3, "to_charge": 2, "G₀W₀'s_level_with_the_atoms_held_eV": 1.9, "r²SCAN's_relaxation_energy_eV": 0.86, "change_in_a_larger_supercell_eV": 0.1}]}}}}, "HSE06": {"method": {"name": "HSE06 supercell at one k-point, with the atoms relaxed from where r²SCAN left them after a search in PBEsol, and corrected for its size, with r²SCAN's changes of energy in a larger supercell of 140 atoms", "program": "Our DFT code, after the semilocal runs in VASP 6.6.1, with our own scripts for the search, the relaxations and the size correction", "known_error": "As it's run here, against 45 measured levels of 3d metals on a site (19 in Si or Ge), this method was 0.18 eV off on average, or 16% of the gap (101% at worst), where guessing mid-gap is 24% off. Any that it didn't find in the gap (7) count as at its edge. That missed our pass mark, since it often mistook the change from one guest to another. As it's run here, 30 levels of 3d metals were 0.18 eV from measured ones on average, or 21% of their mean depth. Any that it didn't find in the gap (5) count as at its edge. The tests of the method as it's run here weren't blind: the calculation, and our rules for which values count, were refined after results on those cases had been seen, though nothing was fitted to them."}, "values": {"host_band_gap_eV": 2.54, "stable_charges": [3, 2, 1, 0], "further_charges_may_be_stable": true, "transition_levels": [{"charges": "+3/+2", "above_valence_band_eV": 0.69, "below_conduction_band_eV": 1.86}, {"charges": "+2/+1", "above_valence_band_eV": 1.4, "below_conduction_band_eV": 1.15}, {"charges": "+1/0", "above_valence_band_eV": null, "below_conduction_band_eV": null}], "capture_of_a_carrier": {"charge_before": 1, "captures": "hole", "zero_phonon_line_eV": 1.4, "relaxation_energy_eV": 1.03, "mean_phonon_energy_meV": 73, "huang_rhys_factor": 14.2, "classical_barrier_to_nonradiative_capture_eV": 0.03, "emission_peak_if_radiative_eV": null, "emission_width_at_300_K_eV": null}}}, "DD-RSH-CAM": {"method": {"name": "DD-RSH-CAM supercell at one k-point, with the atoms relaxed from where r²SCAN left them after a search in PBEsol, and corrected for its size, with r²SCAN's changes of energy in a larger supercell of 140 atoms", "program": "Our DFT code, after the semilocal runs in VASP 6.6.1, with our own scripts for the search, the relaxations and the size correction", "known_error": "As it's run here, against 42 measured levels of 3d metals on a site (19 in Si or Ge), this method was 0.23 eV off on average, or 19% of the gap (89% at worst), where guessing mid-gap is 24% off. Any that it didn't find in the gap (7) count as at its edge. That missed our pass mark, since it often mistook the change from one guest to another. It gave no value for 3 more. As it's run here, 27 levels of 3d metals were 0.44 eV from measured ones on average, or 51% of their mean depth. We count that as a miss. Any that it didn't find in the gap (7) count as at its edge. It gave no value for 3 more, which may be the harder ones. The tests of the method as it's run here weren't blind: the calculation, and our rules for which values count, were refined after results on those cases had been seen, though nothing was fitted to them."}, "values": {"host_band_gap_eV": 3.94, "stable_charges": [3, 2, 1, 0], "further_charges_may_be_stable": true, "transition_levels": [{"charges": "+3/+2", "above_valence_band_eV": 1.08, "below_conduction_band_eV": 2.86}, {"charges": "+2/+1", "above_valence_band_eV": 1.85, "below_conduction_band_eV": 2.09}, {"charges": "+1/0", "above_valence_band_eV": null, "below_conduction_band_eV": null}], "capture_of_a_carrier": {"charge_before": 2, "captures": "electron", "zero_phonon_line_eV": 2.09, "relaxation_energy_eV": 1.27, "mean_phonon_energy_meV": 86, "huang_rhys_factor": 14.6, "classical_barrier_to_nonradiative_capture_eV": 0.13, "emission_peak_if_radiative_eV": 0.82, "emission_width_at_300_K_eV": 0.81}}}}, "agreement": "The functionals r²SCAN, HSE06 and DD-RSH-CAM agree that this defect can turn positive (a donor level), and that it is stable at a charge of +3, +2, +1 and 0. A level counts here however deep it is, and needn't dope the crystal. Further charges may be stable in each. Of the levels that can be compared, (+2/+1) differs most: r²SCAN, HSE06 and DD-RSH-CAM put it 63%, 55% and 47% of the way up their gaps, and differ by 16% of the gap. Levels that aren't settled in r²SCAN, HSE06 and DD-RSH-CAM are left out of this comparison, and may differ more. These results aren't independent: the hybrids start from r²SCAN's structures and spins, or from each other's, and try no other charge, and r²SCAN takes HSE06's band edges.", "formation_energy_from_the_elements_in_mid_gap": {"about": "The guest comes from its element at 0 K, and any atom that it replaces returns to its own, so no compound limits their chemical potentials. The Fermi level is in the middle of HSE06's gap, and each method has its own lowest charge there. The elements have r²SCAN's structures and magnetic orders in each method, but for weak moments and moves worth under 0.05 eV, and any change that r²SCAN found in a larger supercell is added in each. Unless it's noted otherwise, the r²SCAN and rev-vdW-DF2 values are VASP's, shifted by our DFT code's difference from it on single points in r²SCAN. The HSE06 value comes from the same code and supercells as its levels, with no dispersion forces. The rev-vdW-DF2 value comes from single points in VASP on r²SCAN's structures and spins, at each charge within 0.5 eV of the lowest in r²SCAN. HSE06's and rev-vdW-DF2's formation energies haven't been checked against measurements. The charge in mid-gap is +2 in r²SCAN, +2 in HSE06, +3 in rev-vdW-DF2. HSE06's value rests on elemental V, and a hybrid is poorly suited to a metal with partly filled d bands. The shift of VASP's values is 0.22 eV downwards.", "r²SCAN": {"program": "VASP, shifted towards our DFT code", "charge": 2, "energy_eV": -2.89}, "HSE06": {"program": "our DFT code", "charge": 2, "energy_eV": -3.34, "by_charge_with_fermi_level_at_valence_band_top_eV": {"+3": -6.57, "+2": -5.88, "+1": -4.49}}, "rev-vdW-DF2": {"program": "VASP, shifted towards our DFT code", "charge": 3, "energy_eV": -2.69}, "agreement": {"on_the_sign": "they agree", "spread_eV": 0.65, "spread_as_percent_of_the_mean_size": 22}}, "explaining_quantities": {"about": "These are for the first supercell, and the charges that came out stable, except those whose energy is only an estimate. Each functional relaxes from the last one's structure, and stops once it's predicted to gain under 8 meV more (16 in r²SCAN, after its first step), so distances may be a few hundredths of an Å off its own minimum, or still the last one's. One k-point can split bonds that should be equal, by as much as 6% for a soft centre in a narrow gap, and so a splitting of that size doesn't show a real distortion. A guest's move off its site may be false too. Orbitals are Kohn–Sham ones at the supercell's one k-point, which misses the band edges, and count from that functional's own valence-band top with no correction for the cell's charge, so they aren't transition levels. The nearest atoms needn't all be bonded.", "host_band_edges_on_r²SCAN's_structure_with_the_mean_potentials_aligned": {"r²SCAN": {"valence_band_top_eV": 0.0, "conduction_band_bottom_eV": 1.23}, "HSE06": {"valence_band_top_eV": -0.91, "conduction_band_bottom_eV": 1.63}}, "host_static_permittivity_in_r²SCAN_principal_values": [8.8, 8.8, 9.7], "r²SCAN": {"moments_and_shares": "within VASP's atomic spheres", "nearest_atoms_of_the_replaced_atom_Å": {"O": [1.97, 1.97, 1.97, 1.98]}, "by_charge": {"+3": {"nearest_atoms_Å": {"O": [1.74, 1.75, 1.75, 1.75]}, "guest_off_its_site_Å": 0.02, "largest_move_of_a_host_atom_Å": 0.24, "the_cell's_moment_μB": 0, "highest_filled_orbital": {"eV": -0.18, "percent_on_the_guest": 0}, "lowest_empty_orbital": {"eV": 1.23, "percent_on_the_guest": 77}}, "+2": {"nearest_atoms_Å": {"O": [1.82, 1.83, 1.83, 1.83]}, "guest_off_its_site_Å": 0.03, "largest_move_of_a_host_atom_Å": 0.17, "the_cell's_moment_μB": 1, "moment_on_the_guest_μB": 0.96, "highest_filled_orbital": {"eV": 0.71, "percent_on_the_guest": 75}, "lowest_empty_orbital": {"eV": 1.35, "percent_on_the_guest": 79}}, "+1": {"nearest_atoms_Å": {"O": [1.92, 1.92, 1.92, 1.93]}, "guest_off_its_site_Å": 0.03, "largest_move_of_a_host_atom_Å": 0.07, "the_cell's_moment_μB": 2, "moment_on_the_guest_μB": 1.82, "highest_filled_orbital": {"eV": 1.25, "percent_on_the_guest": 80}, "lowest_empty_orbital": {"eV": 2.07, "percent_on_the_guest": 3}}}}, "HSE06": {"moments_and_shares": "Hirshfeld's and Voronoi's, in our DFT code", "nearest_atoms_of_the_replaced_atom_Å": {"O": [1.97, 1.97, 1.97, 1.98]}, "by_charge": {"+3": {"nearest_atoms_Å": {"O": [1.71, 1.72, 1.72, 1.72]}, "guest_off_its_site_Å": 0.01, "largest_move_of_a_host_atom_Å": 0.27, "the_cell's_moment_μB": 0, "highest_filled_orbital": {"eV": -0.21, "percent_on_the_guest": 0}, "lowest_empty_orbital": {"eV": 2.86, "percent_on_the_guest": 67}}, "+2": {"nearest_atoms_Å": {"O": [1.8, 1.81, 1.81, 1.81]}, "guest_off_its_site_Å": 0.02, "largest_move_of_a_host_atom_Å": 0.19, "the_cell's_moment_μB": 1, "moment_on_the_guest_μB": 0.91, "highest_filled_orbital": {"eV": 0.26, "percent_on_the_guest": 58}, "lowest_empty_orbital": {"eV": 3.13, "percent_on_the_guest": 69}}, "+1": {"nearest_atoms_Å": {"O": [1.89, 1.89, 1.89, 1.91]}, "guest_off_its_site_Å": 0.03, "largest_move_of_a_host_atom_Å": 0.1, "the_cell's_moment_μB": 2, "moment_on_the_guest_μB": 1.79, "highest_filled_orbital": {"eV": 0.99, "percent_on_the_guest": 68}, "lowest_empty_orbital": {"eV": 3.36, "percent_on_the_guest": 1}}}}, "DD-RSH-CAM": {"moments_and_shares": "Hirshfeld's and Voronoi's, in our DFT code", "nearest_atoms_of_the_replaced_atom_Å": {"O": [1.97, 1.97, 1.97, 1.98]}, "by_charge": {"+3": {"nearest_atoms_Å": {"O": [1.69, 1.71, 1.71, 1.71]}, "guest_off_its_site_Å": 0.01, "largest_move_of_a_host_atom_Å": 0.28, "the_cell's_moment_μB": 0, "highest_filled_orbital": {"eV": -0.23, "percent_on_the_guest": 0}, "lowest_empty_orbital": {"eV": 4.55, "percent_on_the_guest": 32}}, "+2": {"nearest_atoms_Å": {"O": [1.78, 1.79, 1.79, 1.8]}, "guest_off_its_site_Å": 0.02, "largest_move_of_a_host_atom_Å": 0.2, "the_cell's_moment_μB": 1, "moment_on_the_guest_μB": 0.93, "highest_filled_orbital": {"eV": -0.22, "percent_on_the_guest": 1}, "lowest_empty_orbital": {"eV": 4.67, "percent_on_the_guest": 3}}, "+1": {"nearest_atoms_Å": {"O": [1.9, 1.9, 1.9, 1.91]}, "guest_off_its_site_Å": 0.02, "largest_move_of_a_host_atom_Å": 0.09, "the_cell's_moment_μB": 2, "moment_on_the_guest_μB": 1.81, "highest_filled_orbital": {"eV": 0.18, "percent_on_the_guest": 51}, "lowest_empty_orbital": {"eV": 4.76, "percent_on_the_guest": 1}}}}}, "structure": {"host": {"relaxed_in": "r²SCAN", "relaxed_by": "our DFT code", "cell": {"a": 3.235, "c": 5.212}, "sites": [["Zn", "2b", "1/3", "2/3", 0], ["O", "2b", "1/3", "2/3", 0.3796]], "starting_structure": "a measured one from the Crystallography Open Database"}, "defect_in_r²SCAN": {"supercell_vectors_Å": [[9.706, 0.0, 0.0], [4.853, 8.406, 0.0], [0.0, 0.0, 10.423]], "the_16_nearest_atoms_from_the_guest_by_charge_Å": {"+3": [["O", 0.0, 0.0, 1.74], ["O", 1.44, -0.81, -0.56], ["O", -1.44, -0.82, -0.56], ["O", 0.01, 1.66, -0.56], ["O", 0.0, 0.0, -3.2], ["Zn", -1.61, -2.9, 0.01], ["Zn", -3.31, 0.06, 0.01], ["Zn", 1.73, -1.0, 2.66], ["Zn", 1.63, -0.94, -2.73], ["Zn", -1.64, -0.94, -2.74], ["Zn", -1.73, -1.0, 2.66], ["Zn", 1.63, -2.9, 0.01], ["Zn", 0.0, 1.88, -2.75], ["Zn", -1.7, 2.87, 0.01], ["Zn", 0.0, 2.0, 2.67], ["Zn", 3.33, 0.06, 0.0]], "+2": [["O", -1.51, -0.86, -0.53], ["O", -0.02, -0.01, 1.83], ["O", 1.53, -0.82, -0.58], ["O", 0.05, 1.73, -0.59], ["O", 0.0, -0.01, -3.17], ["Zn", -1.64, -0.94, -2.65], ["Zn", 0.0, 1.92, 2.65], ["Zn", 0.0, 1.89, -2.67], ["Zn", 1.66, -0.97, 2.65], ["Zn", 1.64, -0.94, -2.67], ["Zn", -1.61, -2.86, 0.03], ["Zn", -3.29, 0.05, 0.03], ["Zn", 1.65, -2.84, 0.01], ["Zn", -1.64, 2.85, 0.02], ["Zn", -1.69, -0.98, 2.66], ["Zn", 3.3, 0.05, 0.04]], "+1": [["O", -1.58, -0.91, -0.58], ["O", 1.59, -0.91, -0.58], ["O", 0.01, 1.83, -0.58], ["O", 0.0, 0.0, 1.93], ["O", 0.0, 0.0, -3.15], ["Zn", 0.0, 1.89, -2.61], ["Zn", 1.64, -0.95, -2.61], ["Zn", -1.64, -0.95, -2.61], ["Zn", 0.0, 1.88, 2.66], ["Zn", 1.63, -0.95, 2.66], ["Zn", -3.26, 0.01, 0.03], ["Zn", -1.62, -2.83, 0.03], ["Zn", -1.64, -0.95, 2.66], ["Zn", 1.63, -2.83, 0.03], ["Zn", -1.64, 2.83, 0.03], ["Zn", 3.27, 0.02, 0.03]]}}}, "notes": {"on all the methods": ["Charges from +3 to +1 were calculated, in a supercell of 72 atoms whose images lie 9.7 Å apart. There, at one mean-value k-point, away from Γ, VASP relaxed 26 defect structures with PBEsol, and then, with r²SCAN, the best at each charge that the defect held. A relaxation stops, often at its first step in the second functional, once it is predicted to gain under 4 meV more in the first or 8 meV in the second (16 after its first step), and that gain is counted. One that runs out of steps may have up to 50 meV left. The size correction (after Kumagai and Oba) uses a static permittivity of 8.8 to 9.7 by axis. Of the structures in PBEsol, 12 began from random distortions, at charges of +3, +2 and +1. Where PBEsol left other forms near the best there, the lowest few were relaxed in r²SCAN too. That stage found no clearly lower state that is counted.", "Only the nearest neighbours are listed, so longer bonds may be left out.", "Every value leaves out spin–orbit coupling, which in r²SCAN narrows the host's gap by 0.02 eV (2%).", "The host was relaxed with its symmetry kept. On a coarser k-mesh that both codes took, VASP's gap with the supercell's PAW files differs from our DFT code's in HSE06 by −0.058 eV (−2.3%), and in DD-RSH-CAM by −0.083 eV (−2.1%). The conduction-band bottom is set by our DFT code's gap, so depths below it from VASP's cells would change by as much against VASP's own.", "DD-RSH-CAM's share of exact exchange comes from the electronic permittivity in r²SCAN, and wasn't made self-consistent. Fitted to the screening in the random-phase approximation on r²SCAN's bands, its inverse range is 1.40 Å⁻¹.", "The search can still miss a lower structure. In 91 settled defects of a random sample, twelve further random starting structures at each charge that they held lowered the least energy at some Fermi level by over 0.1 eV in 11, in r²SCAN's first supercell. The median of those falls was 0.4 eV (17% of the gap), and the largest 1.9 eV. Counting unstable charges too, 27 of 424 states fell by over 0.1 eV. This record's values include no such further random structures.", "To scale any error here, 0.1 eV is 3.9% of this crystal's gap in HSE06. The tests and other runs of ours that the methods' notes cite mostly used earlier builds of the programs."], "on r²SCAN": ["Aligned by the mean electrostatic potential, HSE06's valence-band top lies 0.92 eV below r²SCAN's, and its conduction-band bottom 0.40 eV above r²SCAN's, whose gap is 1.23 eV with the supercell's settings. Unless it is said below, a deep level stays put while those edges move, so its depth changes by that edge's shift.", "With r²SCAN, VASP also relaxed the states that are stable or nearly so in a larger supercell, of 140 atoms whose images lie 12.4 Å apart, and corrected them likewise. That changed their energies by −0.14 eV at +3, −0.04 eV at +2 and 0.00 eV at +1. The results include those changes, while the structures and the relaxation that follows a capture are the first cell's. Any other charge takes the change of the nearest one that was repeated. Counting from the valence-band top, the first cell alone gave (+3/+2) at 0.91 eV; (+2/+1) at 1.57 eV; (+1/0) not settled. A still larger cell might move (+3/+2) by up to as much again, either way.", "The level (+1/0) isn't given: a further electron may well be held like the one before it, but this method can't show how deeply. It isn't known whether the defect can turn negative.", "At a charge of +3, it has 4 O at 1.75 Å, where Zn had 4 O at 1.97 Å. At a charge of +2, with one unpaired electron and 94% of the atoms' spin on one V, it has 4 O at 1.83 Å, where Zn had 4 O at 1.97 Å. At a charge of +1, with two unpaired electrons and 97% of the atoms' spin on one V, it has 4 O at 1.92 Å, where Zn had 4 O at 1.97 Å.", "At a charge of +3 the defect can capture an electron from the conduction-band bottom, which frees 1.54 eV. The atoms then move, by 1.8 amu^½ Å in mass-weighted distance, and give 0.86 eV to phonons, so the emission peaks at 0.68 eV. Of that relaxation, 0.20 eV is the correction for the cell's size, mostly for the ions' polarisation beyond it. The motion and its forces are only those within the cell. The two states' parabolas cross 0.13 eV up, which is the classical barrier to capture without light. Any error in HSE06's gap passes into these energies. With the atoms held, the captured electron's level lies near its band as the supercell's own run has that, which needn't be at the edge from which these energies count. So it may be mixed with that band's states, which would weaken the forces, and the phonons' energy, the Huang–Rhys factor and any emission's width aren't settled. This isn't the light of a transition within V's own d or f shells, which wasn't calculated. In our tests of an earlier version of this method in GaN, emission peaks were 0.15 to 0.9 eV too low, or 4 to 26% of its gap.", "Where V has a partly filled d or f shell, its levels are less sure, since r²SCAN misplaces such a shell.", "These numbers aren't settled, and are only for information. With the Fermi level at the valence-band top, the formation energy came out at 0.59 eV or less at a charge of 0. A bound isn't a run's energy, but that of the next charge with a weakly bound carrier added.", "O₂ is taken as no richer than at 1000 K and 1 bar, and all else is at 0 K. With the Fermi level less than 1.92 eV above the valence-band top its energy is below zero, so it would form until it had pushed the Fermi level back.", "The size correction reaches 2.1 eV in the first supercell, so the energy at a charge of +3 is less sure. HSE06 often makes so wide a gap too narrow, by a few tenths of an eV or, in the widest, by over 2 eV, so levels may lie further from one edge or both than is given, and one just inside the true gap may be missed. The edges' error also passes into the formation energies of charged states, and of those with a shallow or localised carrier.", "The chemical potentials rest on energies at 0 K in r²SCAN, by our DFT code, of the elements, the host and any competing phases, each relaxed within its symmetry and searched for lower magnetic states in small cells. Those phases were picked from lists of known and predicted crystals by earlier calculations and learned potentials' estimates, so one may have been missed. Unmeasured cells that seem to be only the host with a little of the guest weren't counted."], "on HSE06": ["Our DFT code then relaxed the perfect cell and three of the defect's structures in HSE06, on the same lattice. The perfect cell's atoms moved by up to 0.01 Å, which gained 0.00 eV, and the defect's structures were given the same moves beforehand. The valence-band top and the gap of 2.54 eV are HSE06's by our DFT code for the crystal's own cell, whose atoms were relaxed likewise, but on a k-mesh and with its symmetry kept. That hardly changed the gap.", "At each structure's end our DFT code searched for a lower electronic state, with the net spin free. The atoms were held in that search, so it can miss a state that is lower only once they have moved. For the states that count it found none more than 0.03 eV lower.", "With r²SCAN, VASP also relaxed the states that are stable or nearly so in a larger supercell, of 140 atoms whose images lie 12.4 Å apart, and corrected them likewise. That changed their energies by −0.14 eV at +3, −0.04 eV at +2 and 0.00 eV at +1. HSE06 wasn't run in that cell, and its energies at those charges are given the same changes. A still larger cell might move a level by up to as much again, either way. Any other charge takes the change of the nearest one that was repeated.", "As the Fermi level rises through the gap, the defect's charge goes from +3 to +2, then +1, then 0. (+3/+2) lies 0.69 eV above the valence-band top and 1.86 eV below the conduction-band bottom. (+2/+1) lies 1.40 eV above the valence-band top and 1.15 eV below the conduction-band bottom. (+1/0) isn't settled: at a charge of 0, a further electron may well be held like the one before it, but this method can't show by how much. It isn't known whether the defect can turn negative.", "Counting from the valence-band top, the study from r²SCAN's energies, in the same gap, has (+3/+2) at 1.01 eV; (+2/+1) at 1.61 eV; (+1/0) not settled.", "At a charge of +3, it has 4 O at 1.72 Å, where Zn had 4 O at 1.97 Å. At a charge of +2, with one unpaired electron and 91% of the atoms' spin on one V, it has 4 O at 1.80 Å, where Zn had 4 O at 1.97 Å. At a charge of +1, with two unpaired electrons and 90% of the atoms' spin on one V, it has 4 O at 1.90 Å, where Zn had 4 O at 1.97 Å.", "The defect's own relaxation in HSE06 gained 0.07 eV at +3, 0.04 eV at +2 and 0.01 eV at +1.", "At a charge of +1 the defect can capture a hole from the valence-band top, which frees 1.40 eV. The atoms then move, by 1.6 amu^½ Å in mass-weighted distance, and give 1.03 eV to phonons, so the emission peaks at 0.37 eV. Of that relaxation, 0.29 eV is the correction for the cell's size, mostly for the ions' polarisation beyond it. The motion and its forces are only those within the cell. By the forces that set off that motion, the phonons' mean energy is 73 meV, and so the Huang–Rhys factor is 14. That makes the band 0.64 eV wide at half its height in the cold, and 0.68 eV at 300 K. The two states' parabolas cross 0.03 eV up, which is the classical barrier to capture without light. Any error in HSE06's gap passes into these energies. Stiff modes rule the phonons' mean energy, so the Huang–Rhys factor is a lower bound. This isn't the light of a transition within V's own d or f shells, which wasn't calculated. By these energies so much of what the capture frees goes to phonons that it would hardly give light, so its peak and width are only for information. This hybrid's light, as it's calculated here, wasn't checked against measurement.", "Where V has a partly filled d or f shell, its levels are less sure, since its starting structures and spins come from semilocal functionals, and a hybrid too can misplace such a shell.", "HSE06 often makes so wide a gap too narrow, by a few tenths of an eV or, in the widest, by over 2 eV, so levels may lie further from one edge or both than is given, and one just inside the true gap may be missed."], "on DD-RSH-CAM": ["Our DFT code then relaxed the perfect cell and three of the defect's structures in DD-RSH-CAM, on the same lattice. The perfect cell's atoms moved by up to 0.01 Å, which gained 0.01 eV, and the defect's structures were given the same moves beforehand. The valence-band top and the gap of 3.94 eV are DD-RSH-CAM's by our DFT code for the crystal's own cell, whose atoms were relaxed likewise, but on a k-mesh and with its symmetry kept. That hardly changed the gap. DD-RSH-CAM's share of exact exchange falls from 100% at short range to 23% at long range, which is the inverse of the crystal's electronic permittivity, and is half way between at 0.3 Å.", "At each structure's end our DFT code searched for a lower electronic state, with the net spin free. The atoms were held in that search, so it can miss a state that is lower only once they have moved. For the states that count it found none more than 0.03 eV lower.", "With r²SCAN, VASP also relaxed the states that are stable or nearly so in a larger supercell, of 140 atoms whose images lie 12.4 Å apart, and corrected them likewise. That changed their energies by −0.14 eV at +3, −0.04 eV at +2 and 0.00 eV at +1. DD-RSH-CAM wasn't run in that cell, and its energies at those charges are given the same changes. A still larger cell might move a level by up to as much again, either way. Any other charge takes the change of the nearest one that was repeated.", "As the Fermi level rises through the gap, the defect's charge goes from +3 to +2, then +1, then 0. (+3/+2) lies 1.08 eV above the valence-band top and 2.86 eV below the conduction-band bottom. (+2/+1) lies 1.85 eV above the valence-band top and 2.09 eV below the conduction-band bottom. (+1/0) isn't settled: at a charge of 0, a further electron may well be held like the one before it, but this method can't show by how much. It isn't known whether the defect can turn negative.", "Counting from the valence-band top, the study from r²SCAN's energies, in HSE06's gap of 2.5 eV, has (+3/+2) at 1.01 eV; (+2/+1) at 1.61 eV; (+1/0) not settled. That puts (+3/+2) 1.54 eV and (+2/+1) 0.93 eV below HSE06's conduction-band bottom.", "At a charge of +3, it has 4 O at 1.71 Å, where Zn had 4 O at 1.97 Å. At a charge of +2, with one unpaired electron and 93% of the atoms' spin on one V, it has 4 O at 1.79 Å, where Zn had 4 O at 1.97 Å. At a charge of +1, with two unpaired electrons and 91% of the atoms' spin on one V, it has 4 O at 1.90 Å, where Zn had 4 O at 1.97 Å.", "The defect's own relaxation in DD-RSH-CAM gained 0.21 eV at +3, 0.10 eV at +2 and 0.02 eV at +1.", "At a charge of +2 the defect can capture an electron from the conduction-band bottom, which frees 2.09 eV. The atoms then move, by 1.6 amu^½ Å in mass-weighted distance, and give 1.27 eV to phonons, so the emission peaks at 0.82 eV. Of that relaxation, 0.25 eV is the correction for the cell's size, mostly for the ions' polarisation beyond it. The motion and its forces are only those within the cell. By the forces that set off that motion, the phonons' mean energy is 86 meV, and so the Huang–Rhys factor is 15. That makes the band 0.78 eV wide at half its height in the cold, and 0.81 eV at 300 K. The two states' parabolas cross 0.13 eV up, which is the classical barrier to capture without light. Any error in DD-RSH-CAM's gap passes into these energies. Stiff modes rule the phonons' mean energy, so the Huang–Rhys factor is a lower bound. This isn't the light of a transition within V's own d or f shells, which wasn't calculated. This hybrid's light, as it's calculated here, wasn't checked against measurement.", "Where V has a partly filled d or f shell, its levels are less sure, since its starting structures and spins come from semilocal functionals, and a hybrid too can misplace such a shell.", "In our tests on oxides of Zn, Cd or main-group metals, DD-RSH-CAM's gap was usually wider than the measured one, in nine of them by 0.7 eV on average. So this gap may be too wide, and levels may lie nearer one edge or both than is given."]}, "run_times": ["HSE06 single point, with a search for lower states, in our DFT code (72 atoms): 217 s on 8 vCPUs (AMD EPYC).", "HSE06 relaxation, with a search for lower states, in our DFT code (72 atoms): 137 s on 8 vCPUs (AMD EPYC).", "HSE06 band edges of the host in our DFT code (4 atoms): 7 s on 16 vCPUs (AMD EPYC).", "HSE06 relaxation of the host's own cell in our DFT code (4 atoms): 24 s on 8 vCPUs (Intel Xeon).", "HSE06 band edges of the host in our DFT code (4 atoms): 31 s on 8 vCPUs (Intel Xeon).", "HSE06 relaxation, with a search for lower states, in our DFT code, 3 runs (72 atoms): 20 to 42 s each on one H200.", "DD-RSH-CAM single point, with a search for lower states, in our DFT code (72 atoms): 311 s on 8 vCPUs (AMD EPYC).", "DD-RSH-CAM relaxation, with a search for lower states, in our DFT code (72 atoms): 222 s on 8 vCPUs (AMD EPYC).", "DD-RSH-CAM band edges of the host in our DFT code (4 atoms): 9 s on 16 vCPUs (AMD EPYC).", "DD-RSH-CAM relaxation of the host's own cell in our DFT code (4 atoms): 46 s on 8 vCPUs (Intel Xeon).", "DD-RSH-CAM band edges of the host in our DFT code (4 atoms): 44 s on 8 vCPUs (Intel Xeon).", "DD-RSH-CAM relaxation, with a search for lower states, in our DFT code, 3 runs (72 atoms): 23 to 57 s each on one H200.", "HSE06 single point, with a search for lower states, in our DFT code (72 atoms): 23 s on one H200.", "DD-RSH-CAM single point, with a search for lower states, in our DFT code (72 atoms): 35 s on one H200.", "HSE06 single point of a reference in our DFT code, 2 runs (1 to 2 atoms): 21 to 28 s each on 8 vCPUs (AMD EPYC).", "r²SCAN single point, with a search for lower states, in our DFT code, 4 runs (72 atoms): 30 to 162 s each on 8 vCPUs (AMD EPYC).", "r²SCAN single point of a reference in our DFT code, 2 runs (1 to 2 atoms): 3 to 6 s each on 8 vCPUs (AMD EPYC).", "G₀W₀ of the host in our DFT code (4 atoms): 5 s on 32 vCPUs (AMD EPYC).", "G₀W₀ of a doped supercell in our DFT code (72 atoms): 66 s on 16 vCPUs (AMD EPYC)."]}